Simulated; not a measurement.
{"what": "The passage of one Sc atom through monolayer h-BN with a single N vacancy.", "series": ["Metals through monolayer h-BN with a single N vacancy (the metal changes)", "Sc through openings in monolayer h-BN (the opening changes)"], "method": "Plane-wave PAW DFT in our DFT code, with a smooth cutoff about 510 eV, Gaussian smearing of 0.01 eV, a dipole correction and a search for lower electronic states at each minimum and top. Structures, and every value that names no other method, are from r²SCAN+rVV10 on Γ alone, at its own lattice constant. The values of HSE06+rVV10, rev-vdW-DF2, RPBE are single points at those structures, and not their own minima or saddles. HSE06's rVV10 has our DFT code's own fitted damping. RPBE has no dispersion. The periodic cell is neutral, with one guest, and the sheet free-standing, with no substrate, metal film or field. Energies are static, with no zero-point or thermal terms, and with collinear spin and no spin–orbit coupling.", "search": "The learned potential PET-MAD-S 1.6 proposed the structures: it dropped the atom on up to ten spots of each face (or of one, where they're alike) and put it at 16 random places in the sheet, all within 2.3 Å of the defect's middle, and relaxed 15 ways through, of which 1 had its minima relaxed in DFT. The minima and tops given here were then relaxed in r²SCAN+rVV10, with every atom free and the cell fixed, the tops by a climbing elastic band. The atom was also dropped into the widest channel in r²SCAN+rVV10 itself. The path is the lowest over all those hops, which may be joined through copies by symmetry. Hops that looked far lower than the highest weren't climbed. No path was tried on which the atom stays behind in place of one of the sheet's, so a lower route may exist.", "lab_check": "The barriers are unchecked, as we found no measured one for a metal's passage through a known opening. Against related measurements, mostly on supported sheets or bulk crystals, r²SCAN+rVV10 missed two of our marks. Taking a top under the free atom's energy plus 0.3 eV as passable, it gave 4 of 5 reported outcomes (3 of them inferred with DFT's help), but not the only one that was blocked, Au at bilayer silica. For K on graphene it gave a binding 46% (0.46 eV) stronger, and a height just over 7% lower, than those on graphite, against marks of 25% and 7%. It met our marks on 6 bond lengths in graphene's holes (1.2% off on average; 4 are EXAFS fits of N-doped carbon powders) and on adatoms' sites and magnetism (5 of 6 right, but not Co's site).", "known_errors": "The search can miss a lower path or minimum. A second one, with other random starts and twice the effort, moved 5 of 58 random cases' barriers by over 0.1 eV: one down by 0.4 eV (53%), and four up by 8 to 14%. Another learned potential led DFT to a barrier over 0.1 eV lower in 2 of 27 (by 4 to 5%), and to such a deeper minimum in 1 of 28 (by 7% of its binding). Cells about twice as large moved 10 barriers by 0.05 eV on average (1.5% of their mean, but 45% of the smallest), and their binding energies by up to 7%, though the cases that depend most on the k-mesh weren't among them. In 4 cases VASP, on the same structures, differed by up to 0.02 eV in the barrier (at most 8%) and up to 0.13 eV in the binding energy (29% of that one).", "definitions": "A minimum counts if the guest has pulled none of the sheet's atoms from its place and lies within 3.1 Å of the defect's axis, or else only where no other was found. A landing is the lowest such one that an atom dropped from that side relaxed into, which can lie within the sheet, or at which the proposed paths stopped at over 0.5 Å from the middle on that side, if the way from there has the same top. A barrier is the path's top over that landing, so it leaves out the energy to get away again afterwards. The binding energy is the free atom's and the empty sheet's, less that of the deepest minimum that counts, which needn't lie on the path. A height is over the sheet's middle plane, as that lies about the atom. The solid metal is hcp Sc.", "empty_sheet": {"cell": "B36N35", "unstrained_lattice_constant_A": 2.499, "faces_are_alike": false, "widest_straight_channel_radius_to_the_nuclei_A": 1.39, "buckling_A": 0.49, "cell_moment_muB": {"r²SCAN+rVV10": 1.0, "HSE06+rVV10": 1.0, "rev-vdW-DF2": 1.0, "RPBE": 1.0}, "highest_filled_and_lowest_empty_level_from_the_upper_vacuum_eV": {"r²SCAN+rVV10": [-3.67, -2.22], "HSE06+rVV10": [-3.92, -2.13]}, "about": "This is the lowest form that was found from starts near the plain cut. One whose atoms have hopped to other sites could be lower.", "largest_move_as_the_opening_relaxed_A": 0.35}, "free_atom_moment_muB": {"r²SCAN+rVV10": 1.0, "HSE06+rVV10": 1.0, "rev-vdW-DF2": 1.0, "RPBE": 1.0}, "outcome": "A trap lies on the path, out of which the atom has to climb about 4.0 eV in r²SCAN+rVV10, more than the barrier from above.", "energies": {"barrier_from_above_eV": {"r²SCAN+rVV10": 2.7, "HSE06+rVV10": 2.9, "rev-vdW-DF2": 2.8, "RPBE": 2.81}, "barrier_from_below_eV": {"r²SCAN+rVV10": 2.7, "HSE06+rVV10": 2.9, "rev-vdW-DF2": 2.81, "RPBE": 2.82}, "binding_energy_eV": {"r²SCAN+rVV10": 2.38, "HSE06+rVV10": 2.19, "rev-vdW-DF2": 2.35, "RPBE": 1.82}, "top_over_the_free_atom_eV": {"r²SCAN+rVV10": 0.32, "HSE06+rVV10": 0.71, "rev-vdW-DF2": 0.45, "RPBE": 1.0}, "deepest_minimum_over_the_solid_metal_eV": {"r²SCAN+rVV10": 1.82}, "top_over_the_solid_metal_eV": {"r²SCAN+rVV10": 4.52}, "deepest_minimum_over_an_adatom_on_the_perfect_sheet_eV": {"r²SCAN+rVV10": -1.73, "HSE06+rVV10": -1.9, "rev-vdW-DF2": -1.82, "RPBE": -1.88}, "top_over_an_adatom_on_the_perfect_sheet_eV": {"r²SCAN+rVV10": 0.97, "HSE06+rVV10": 1.0, "rev-vdW-DF2": 0.99, "RPBE": 0.93}}, "agreement": {"barrier_from_above": "The 4 functionals span 0.20 eV (7% of r²SCAN+rVV10's value), and agree on the sign.", "binding_energy": "The 4 functionals span 0.56 eV (24% of r²SCAN+rVV10's value), and agree on the sign.", "top_over_the_free_atom": "The 4 functionals span 0.68 eV (212% of r²SCAN+rVV10's value), and agree on the sign."}, "landing_from_above": {"height_A": 2.03, "nearest_neighbours_A": {"B": [2.3, 2.38, 2.38]}, "guest_hirshfeld_moment_muB": 1.23, "guest_bader_charge_e": 0.91, "largest_move_of_a_sheet_atom_A": 0.74, "cell_moment_muB": {"r²SCAN+rVV10": 2.0, "HSE06+rVV10": 2.0, "rev-vdW-DF2": 2.0, "RPBE": 2.0}, "highest_filled_and_lowest_empty_level_from_the_upper_vacuum_eV": {"r²SCAN+rVV10": [-3.58, -2.29], "HSE06+rVV10": [-3.72, -2.31]}}, "landing_from_below": {"height_A": -2.03, "nearest_neighbours_A": {"B": [2.3, 2.37, 2.38]}, "guest_hirshfeld_moment_muB": 1.23, "guest_bader_charge_e": 0.91, "largest_move_of_a_sheet_atom_A": 0.49, "cell_moment_muB": {"r²SCAN+rVV10": 2.0, "HSE06+rVV10": 2.0, "rev-vdW-DF2": 2.0, "RPBE": 2.0}, "highest_filled_and_lowest_empty_level_from_the_upper_vacuum_eV": {"r²SCAN+rVV10": [-3.87, -2.59], "HSE06+rVV10": [-4.06, -2.64]}}, "top_of_the_path": {"height_A": 0.17, "nearest_neighbours_A": {"N": [1.96, 2.09], "B": [2.27, 2.28, 2.28, 2.55, 2.65]}, "guest_hirshfeld_moment_muB": 0.56, "guest_bader_charge_e": 1.61, "sheet_bonds_opened": ["B–N from 1.45 to 3.48 Å"], "largest_move_of_a_sheet_atom_A": 2.48, "cell_moment_muB": {"r²SCAN+rVV10": 2.0, "HSE06+rVV10": 2.0, "rev-vdW-DF2": 2.0, "RPBE": 2.0}, "highest_filled_and_lowest_empty_level_from_the_upper_vacuum_eV": {"r²SCAN+rVV10": [-3.55, -2.52], "HSE06+rVV10": [-3.92, -2.31]}, "energy_of_bending_the_sheet_alone_eV": 6.6}, "lower_minimum_with_an_atom_of_the_sheet_out_of_its_place": {"under_the_deepest_that_counts_eV": 1.33, "height_A": 1.17, "from_the_axis_A": 0.88, "nearest_neighbours_A": {"N": [1.97, 1.97], "B": [2.42, 2.59, 2.59]}, "sheet_bonds_opened": ["B–N from 1.45 to 3.13 Å", "B–N from 1.48 to 3.13 Å"], "sheet_bonds_made": ["B–B from 2.44 to 1.59 Å", "B–B from 2.19 to 1.59 Å"]}, "path": {"about": "From above to below, in r²SCAN+rVV10. Energies count from the landing from above, and the images' include the smearing's entropy.", "steps": [{"minimum_eV": 0.0, "height_A": 2.03, "nearest_neighbours_A": {"B": [2.3, 2.38, 2.38]}}, {"hop": "climbed", "top_eV": 2.7, "images_height_A": [2.03, 2.01, 1.56, 1.2, 1.58, 1.6, 0.17, -1.19, -1.21], "images_eV": [0.0, 0.17, -0.1, -1.29, 0.41, 0.78, 2.7, 1.46, 1.4], "images_cell_moment_muB": [2.0, 2.0, 0.0, 0.0, 0.0, 0.0, 2.0, 0.0, 0.0], "its_dips_relaxed": [{"minimum_eV": -1.33, "height_A": 1.17, "nearest_neighbours_A": {"N": [1.97, 1.97], "B": [2.42, 2.59, 2.59]}}]}, {"minimum_eV": 1.4, "height_A": -1.21, "nearest_neighbours_A": {"N": [2.04, 2.58], "B": [2.11, 2.22, 2.53, 2.58]}}, {"hop": "climbed", "top_eV": 1.51, "images_height_A": [-1.21, -1.51, -1.91, -1.89, -1.98, -2.03, -2.03], "images_eV": [1.4, 1.51, 0.37, 0.31, 0.31, 0.0, 0.0], "images_cell_moment_muB": [0.0, 0.0, 0.0, 0.0, 0.0, 2.0, 2.0]}, {"minimum_eV": 0.0, "height_A": -2.03, "nearest_neighbours_A": {"B": [2.3, 2.37, 2.38]}}], "crosses_this_far_from_the_axis_A": 1.1}, "structures": {"about": "Cartesian positions in Å, from r²SCAN+rVV10, of the guest and of 24 of the sheet's atoms about its way.", "cell": [[14.996, 0.0, 0.0], [-7.498, 12.987, 0.0], [0.0, 0.0, 14.0]], "empty": ["B -1.09 0.70 0.12", "B -2.47 2.87 -0.01", "N -1.21 2.15 -0.03", "N -2.49 4.32 -0.04", "B 1.24 -3.60 -0.13", "B 0.00 -1.43 -0.35", "N 1.23 -2.14 -0.17", "B 1.09 0.70 0.12", "N 2.39 0.00 0.14", "B 0.00 2.91 -0.05", "N 1.21 2.15 -0.03", "N 0.00 4.34 -0.08", "B 2.47 -1.44 0.01", "B 3.68 0.71 0.12", "B 2.47 2.87 -0.01", "N 3.72 2.15 0.07", "N -4.96 0.00 0.12", "N -3.73 -2.16 0.03", "B -3.68 0.71 0.12", "N -2.39 0.00 0.14", "N -3.72 2.15 0.07", "B -1.24 -3.60 -0.13", "B -2.47 -1.44 0.00", "N -1.23 -2.14 -0.17"], "landing_from_above": ["Sc -0.12 -0.07 2.30", "B -1.27 0.63 0.34", "B -2.47 2.85 0.08", "N -1.22 2.10 0.22", "N -2.49 4.30 0.05", "B 1.23 -3.57 0.08", "B -0.08 -1.41 0.34", "N 1.21 -2.11 0.21", "B 1.38 0.80 0.79", "N 2.54 0.03 0.33", "B 0.03 2.86 0.22", "N 1.29 2.18 0.33", "N 0.01 4.31 0.06", "B 2.49 -1.41 0.22", "B 3.77 0.73 0.10", "B 2.52 2.89 0.10", "N 3.77 2.18 0.07", "N -5.00 -0.01 -0.13", "N -3.77 -2.18 -0.15", "B -3.76 0.71 -0.04", "N -2.52 -0.03 0.05", "N -3.74 2.15 0.01", "B -1.26 -3.61 -0.04", "B -2.54 -1.46 -0.03", "N -1.28 -2.17 0.05"], "landing_from_below": ["Sc 0.00 0.13 -2.31", "B -1.18 0.78 -0.35", "B -2.49 2.90 0.03", "N -1.24 2.20 -0.06", "N -2.50 4.34 0.13", "B 1.25 -3.63 -0.09", "B 0.00 -1.60 -0.79", "N 1.25 -2.21 -0.33", "B 1.18 0.78 -0.36", "N 2.43 0.00 -0.23", "B 0.00 2.93 0.01", "N 1.24 2.20 -0.06", "N 0.00 4.36 0.14", "B 2.46 -1.46 -0.22", "B 3.70 0.72 -0.10", "B 2.49 2.90 0.03", "N 3.73 2.16 -0.02", "N -4.97 0.00 -0.06", "N -3.73 -2.16 -0.07", "B -3.70 0.72 -0.09", "N -2.43 0.00 -0.22", "N -3.73 2.16 -0.02", "B -1.25 -3.63 -0.09", "B -2.46 -1.46 -0.22", "N -1.25 -2.21 -0.33"], "top_of_the_path": ["Sc -0.93 0.62 -0.18", "B -2.02 0.51 -2.17", "B -2.50 2.92 0.24", "N -1.31 2.32 0.72", "N -2.51 4.36 0.11", "B 1.29 -3.61 -0.12", "B 0.18 -1.36 -0.33", "N 1.33 -2.17 -0.17", "B 1.29 0.56 0.31", "N 2.56 -0.05 0.24", "B -0.04 2.92 0.48", "N 1.19 2.07 0.31", "N 0.02 4.35 0.29", "B 2.58 -1.48 0.04", "B 3.78 0.70 0.21", "B 2.47 2.84 0.21", "N 3.74 2.15 0.19", "N -5.03 0.00 -0.15", "N -3.74 -2.16 -0.19", "B -3.83 0.74 -0.40", "N -2.73 -0.07 -0.98", "N -3.73 2.15 -0.10", "B -1.21 -3.53 -0.12", "B -2.54 -1.46 -0.50", "N -1.20 -2.04 -0.28"]}, "run_times": ["relaxation with r²SCAN+rVV10 in our DFT code (2 atoms): 4 s on 8 vCPUs (AMD EPYC).", "starting structures, relaxed by the learned potential PET-MAD-S 1.6 (71 atoms): 65 s on 4 vCPUs (AMD EPYC).", "r²SCAN+rVV10 relaxations in our DFT code, with searches for lower electronic states, 23 runs (71 to 72 atoms): 63 to 712 s each on 16 vCPUs (AMD EPYC, Intel Xeon).", "a search for resting places and paths, by the learned potential PET-MAD-S 1.6 (72 atoms): 932 s on 8 vCPUs (AMD EPYC).", "r²SCAN+rVV10 climbing elastic band in our DFT code, with a search for lower electronic states at its top, 2 runs (72 atoms): 1,220 to 2,947 s each on 16 vCPUs (AMD EPYC).", "single points in our DFT code, with searches for lower electronic states, by r²SCAN+rVV10, rev-vdW-DF2, RPBE, 5 runs (1 to 72 atoms): 79 to 148 s each on 16 vCPUs (AMD EPYC).", "HSE06+rVV10 single point in our DFT code, started from r²SCAN+rVV10's, with searches for lower electronic states, 3 runs (72 atoms): 619 to 1,638 s each on 16 vCPUs (Intel Xeon).", "single points in our DFT code, with searches for lower electronic states, by r²SCAN+rVV10 (71 atoms): 98 s on 16 vCPUs (AMD EPYC).", "HSE06+rVV10 single point in our DFT code, started from r²SCAN+rVV10's, with searches for lower electronic states, 2 runs (1 to 71 atoms): 18 to 21 s each on one H200.", "r²SCAN+rVV10 relaxation of the solid metal in our DFT code (2 atoms): 41 s on 8 vCPUs (Intel Xeon)."]}